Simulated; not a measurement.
{"series": "added X (11.9 per nm², or 3/4 for each (1×1) cell of the unreconstructed face), on bare diamond(100), with symmetric dimers (2×1)", "what_changes": "the halogen X", "about": "These values are gathered from the members' own records, and the series may have further members that aren't given here. A pair of members is compared in the methods that have both. The methods disagree on it if two put it in opposite orders, each by more than any stated margin, and it's otherwise too close to tell if one is within that margin. Signs are counted likewise. A percentage is null where the mean size is within the margin. Agreement between methods doesn't show that they're right.", "quantities": [{"quantity": "the mean energy of 1/2 X₂(g) → X(surface), in eV", "methods_and_checks": ["r²SCAN+rVV10, on the lowest structures that a search on learned potentials and DFT's relaxations found. A mean or a change counts from the starting surface. RPBE, rev-vdW-DF2 and HSE06 are single points on the r²SCAN+rVV10 structures and lattice, and of those only rev-vdW-DF2 has dispersion. The cell keeps the untreated lattice, so a modified layer can be strained. Energies have no zero-point, thermal or spin–orbit terms, and none is a barrier. Against measurements, r²SCAN+rVV10 overbound atoms on metals by a mean 12% of their bonds (28% for halogens), where RPBE erred by 5%, and its shifts of levels were off by 38%. Both missed our marks. No binding energy was checked on a semiconductor."], "members": [{"member": "F", "note": "The added atoms lie on the surface, and break none of its back bonds.", "r²SCAN+rVV10": -3.87, "RPBE": -3.33, "rev-vdW-DF2": -3.65, "HSE06": -3.79}, {"member": "Cl", "note": "The added atoms lie on the surface, and break none of its back bonds.", "r²SCAN+rVV10": -1.48, "RPBE": -0.71, "rev-vdW-DF2": -1.28, "HSE06": -1.19}], "agreement": {"margin": 0.03, "all methods": {"on_each_member's_sign": {"agree": 2, "disagree": 0}, "on_each_pair's_order": {"agree": 1, "disagree": 0}}, "RPBE against r²SCAN+rVV10": {"on_each_member's_sign": {"agree": 2, "disagree": 0}, "on_each_pair's_order": {"agree": 1, "disagree": 0}, "mean_difference": 0.655, "mean_absolute_difference_as_percent_of_the_mean_size": 24.5, "mean_absolute_difference_in_changes_between_members_as_percent_of_their_mean_size": 9.6}, "rev-vdW-DF2 against r²SCAN+rVV10": {"on_each_member's_sign": {"agree": 2, "disagree": 0}, "on_each_pair's_order": {"agree": 1, "disagree": 0}, "mean_difference": 0.21, "mean_absolute_difference_as_percent_of_the_mean_size": 7.9, "mean_absolute_difference_in_changes_between_members_as_percent_of_their_mean_size": 0.8}, "HSE06 against r²SCAN+rVV10": {"on_each_member's_sign": {"agree": 2, "disagree": 0}, "on_each_pair's_order": {"agree": 1, "disagree": 0}, "mean_difference": 0.185, "mean_absolute_difference_as_percent_of_the_mean_size": 6.9, "mean_absolute_difference_in_changes_between_members_as_percent_of_their_mean_size": 8.8}}}, {"quantity": "the rise of the vacuum level over the slab's inside, in eV", "methods_and_checks": ["r²SCAN+rVV10, on the lowest structures that a search on learned potentials and DFT's relaxations found. A mean or a change counts from the starting surface. RPBE, rev-vdW-DF2 and HSE06 are single points on the r²SCAN+rVV10 structures and lattice, and of those only rev-vdW-DF2 has dispersion. The cell keeps the untreated lattice, so a modified layer can be strained. Energies have no zero-point, thermal or spin–orbit terms, and none is a barrier. Against measurements, r²SCAN+rVV10 overbound atoms on metals by a mean 12% of their bonds (28% for halogens), where RPBE erred by 5%, and its shifts of levels were off by 38%. Both missed our marks. No binding energy was checked on a semiconductor."], "members": [{"member": "F", "r²SCAN+rVV10": 1.29, "RPBE": 1.15, "rev-vdW-DF2": 1.16, "HSE06": 1.43}, {"member": "Cl", "r²SCAN+rVV10": 0.01, "RPBE": -0.09, "rev-vdW-DF2": -0.19, "HSE06": 0.02}], "agreement": {"margin": 0.03, "all methods": {"on_each_member's_sign": {"agree": 1, "disagree": 0, "too_close_to_tell": 1}, "on_each_pair's_order": {"agree": 1, "disagree": 0}}, "RPBE against r²SCAN+rVV10": {"on_each_member's_sign": {"agree": 1, "disagree": 0, "too_close_to_tell": 1}, "on_each_pair's_order": {"agree": 1, "disagree": 0}, "mean_difference": -0.12, "mean_absolute_difference_as_percent_of_the_mean_size": 18.5, "mean_absolute_difference_in_changes_between_members_as_percent_of_their_mean_size": 3.1}, "rev-vdW-DF2 against r²SCAN+rVV10": {"on_each_member's_sign": {"agree": 1, "disagree": 0, "too_close_to_tell": 1}, "on_each_pair's_order": {"agree": 1, "disagree": 0}, "mean_difference": -0.165, "mean_absolute_difference_as_percent_of_the_mean_size": 25.4, "mean_absolute_difference_in_changes_between_members_as_percent_of_their_mean_size": 5.5}, "HSE06 against r²SCAN+rVV10": {"on_each_member's_sign": {"agree": 1, "disagree": 0, "too_close_to_tell": 1}, "on_each_pair's_order": {"agree": 1, "disagree": 0}, "mean_difference": 0.075, "mean_absolute_difference_as_percent_of_the_mean_size": 11.5, "mean_absolute_difference_in_changes_between_members_as_percent_of_their_mean_size": 10.2}}}, {"quantity": "the energy to take off CX(g), in eV", "methods_and_checks": ["r²SCAN+rVV10. Each value is one local removal from the lowest structure that a search found, with ligands from within 5 Å. What stays behind was only relaxed, so a value is an upper bound, and can jump by several eV between members with the atom that was within reach and how well its hole heals. All the methods share those structures, so their agreement doesn't make such a jump a trend in etching. None has been checked against a measurement. RPBE, rev-vdW-DF2 and HSE06 are single points on the r²SCAN+rVV10 structures and lattice, and of those only rev-vdW-DF2 has dispersion. The cell keeps the untreated lattice, so a modified layer can be strained. Energies have no zero-point, thermal or spin–orbit terms, and none is a barrier."], "members": [{"member": "F", "note": "Bonds cut: 3 C–C. It had 1 of its 1 ligand already.", "r²SCAN+rVV10": 8.44, "RPBE": 7.54, "rev-vdW-DF2": 8.48, "HSE06": 8.69}, {"member": "Cl", "note": "Bonds cut: 3 C–C and 1 C–Cl. It had none of its 1 ligand, and took 1 from other atoms.", "r²SCAN+rVV10": 6.2, "RPBE": 4.64, "rev-vdW-DF2": 5.97, "HSE06": 6.2}], "agreement": {"margin": 0.03, "all methods": {"on_each_member's_sign": {"agree": 2, "disagree": 0}, "on_each_pair's_order": {"agree": 1, "disagree": 0}}, "RPBE against r²SCAN+rVV10": {"on_each_member's_sign": {"agree": 2, "disagree": 0}, "on_each_pair's_order": {"agree": 1, "disagree": 0}, "mean_difference": -1.23, "mean_absolute_difference_as_percent_of_the_mean_size": 16.8, "mean_absolute_difference_in_changes_between_members_as_percent_of_their_mean_size": 29.5}, "rev-vdW-DF2 against r²SCAN+rVV10": {"on_each_member's_sign": {"agree": 2, "disagree": 0}, "on_each_pair's_order": {"agree": 1, "disagree": 0}, "mean_difference": -0.095, "mean_absolute_difference_as_percent_of_the_mean_size": 1.8, "mean_absolute_difference_in_changes_between_members_as_percent_of_their_mean_size": 12.1}, "HSE06 against r²SCAN+rVV10": {"on_each_member's_sign": {"agree": 2, "disagree": 0}, "on_each_pair's_order": {"agree": 1, "disagree": 0}, "mean_difference": 0.125, "mean_absolute_difference_as_percent_of_the_mean_size": 1.7, "mean_absolute_difference_in_changes_between_members_as_percent_of_their_mean_size": 11.2}}}, {"quantity": "the energy to take off CX₂(g), in eV", "methods_and_checks": ["r²SCAN+rVV10. Each value is one local removal from the lowest structure that a search found, with ligands from within 5 Å. What stays behind was only relaxed, so a value is an upper bound, and can jump by several eV between members with the atom that was within reach and how well its hole heals. All the methods share those structures, so their agreement doesn't make such a jump a trend in etching. None has been checked against a measurement. RPBE, rev-vdW-DF2 and HSE06 are single points on the r²SCAN+rVV10 structures and lattice, and of those only rev-vdW-DF2 has dispersion. The cell keeps the untreated lattice, so a modified layer can be strained. Energies have no zero-point, thermal or spin–orbit terms, and none is a barrier."], "members": [{"member": "F", "note": "Bonds cut: 3 C–C and 1 C–F. It had 1 of its 2 ligands, and took 1 from other atoms.", "r²SCAN+rVV10": 7.72, "RPBE": 6.28, "rev-vdW-DF2": 7.45, "HSE06": 7.71}, {"member": "Cl", "note": "Bonds cut: 3 C–C and 1 C–Cl. It had 1 of its 2 ligands, and took 1 from other atoms.", "r²SCAN+rVV10": 5.19, "RPBE": 2.74, "rev-vdW-DF2": 4.73, "HSE06": 4.78}], "agreement": {"margin": 0.03, "all methods": {"on_each_member's_sign": {"agree": 2, "disagree": 0}, "on_each_pair's_order": {"agree": 1, "disagree": 0}}, "RPBE against r²SCAN+rVV10": {"on_each_member's_sign": {"agree": 2, "disagree": 0}, "on_each_pair's_order": {"agree": 1, "disagree": 0}, "mean_difference": -1.94, "mean_absolute_difference_as_percent_of_the_mean_size": 30.1, "mean_absolute_difference_in_changes_between_members_as_percent_of_their_mean_size": 39.9}, "rev-vdW-DF2 against r²SCAN+rVV10": {"on_each_member's_sign": {"agree": 2, "disagree": 0}, "on_each_pair's_order": {"agree": 1, "disagree": 0}, "mean_difference": -0.365, "mean_absolute_difference_as_percent_of_the_mean_size": 5.7, "mean_absolute_difference_in_changes_between_members_as_percent_of_their_mean_size": 7.5}, "HSE06 against r²SCAN+rVV10": {"on_each_member's_sign": {"agree": 2, "disagree": 0}, "on_each_pair's_order": {"agree": 1, "disagree": 0}, "mean_difference": -0.21, "mean_absolute_difference_as_percent_of_the_mean_size": 3.3, "mean_absolute_difference_in_changes_between_members_as_percent_of_their_mean_size": 15.8}}}, {"quantity": "the energy to take off CX₄(g), in eV", "methods_and_checks": ["r²SCAN+rVV10. Each value is one local removal from the lowest structure that a search found, with ligands from within 5 Å. What stays behind was only relaxed, so a value is an upper bound, and can jump by several eV between members with the atom that was within reach and how well its hole heals. All the methods share those structures, so their agreement doesn't make such a jump a trend in etching. None has been checked against a measurement. RPBE, rev-vdW-DF2 and HSE06 are single points on the r²SCAN+rVV10 structures and lattice, and of those only rev-vdW-DF2 has dispersion. The cell keeps the untreated lattice, so a modified layer can be strained. Energies have no zero-point, thermal or spin–orbit terms, and none is a barrier."], "members": [{"member": "F", "note": "Bonds cut: 3 C–C and 3 C–F. It had 1 of its 4 ligands, and took 3 from other atoms.", "r²SCAN+rVV10": 7.47, "RPBE": 5.93, "rev-vdW-DF2": 7.35, "HSE06": 7.26}, {"member": "Cl", "note": "Bonds cut: 3 C–C and 5 C–Cl. It had 1 of its 4 ligands, but by the net change it left 1 of those behind, and took 4 from other atoms. Its own record lists a doubt.", "r²SCAN+rVV10": 2.85, "RPBE": -0.43, "rev-vdW-DF2": 2.69, "HSE06": 2.15}], "agreement": {"margin": 0.03, "all methods": {"on_each_member's_sign": {"agree": 1, "disagree": 1}, "on_each_pair's_order": {"agree": 1, "disagree": 0}}, "RPBE against r²SCAN+rVV10": {"on_each_member's_sign": {"agree": 1, "disagree": 1}, "on_each_pair's_order": {"agree": 1, "disagree": 0}, "mean_difference": -2.41, "mean_absolute_difference_as_percent_of_the_mean_size": 46.7, "mean_absolute_difference_in_changes_between_members_as_percent_of_their_mean_size": 37.7}, "rev-vdW-DF2 against r²SCAN+rVV10": {"on_each_member's_sign": {"agree": 2, "disagree": 0}, "on_each_pair's_order": {"agree": 1, "disagree": 0}, "mean_difference": -0.14, "mean_absolute_difference_as_percent_of_the_mean_size": 2.7, "mean_absolute_difference_in_changes_between_members_as_percent_of_their_mean_size": 0.9}, "HSE06 against r²SCAN+rVV10": {"on_each_member's_sign": {"agree": 2, "disagree": 0}, "on_each_pair's_order": {"agree": 1, "disagree": 0}, "mean_difference": -0.455, "mean_absolute_difference_as_percent_of_the_mean_size": 8.8, "mean_absolute_difference_in_changes_between_members_as_percent_of_their_mean_size": 10.6}}}]}